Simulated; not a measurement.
{"kind": "the pinning of a ferroelectric domain wall by a point defect", "material": "AlN", "phase": "wurtzite (P6₃mc), whose non-polar parent has flat hexagonal layers. That phase is assumed, and needn't be the stable one, nor switch in practice", "condition": "on its own relaxed lattice", "wall": "180° wall on (10-10), the zigzag inversion boundary IDB*", "defect": "a vacancy of N, with a charge of +1", "site": "at (0.667, 0.333, 0) of the non-polar parent's cell", "method": "Plane-wave PAW DFT at 0 K, with no applied field and no zero-point energy, in our DFT code, whose builds are named with the runs below. The main method is r²SCAN+rVV10, on whose forces the structures were relaxed. The periodic cell has 216 sites and two walls, and is 24 Å long. Its vectors are held at the clean cell's, midway through a step. The defect repeats every 9.3 Å along the wall, one to 93 Å², and every energy is for that area. A uniform background balances its charge, with no correction. Its images make a charged sheet, whose field can attract a wall that is more polarisable than a domain. One wall was put at 4 places, 2.7 Å apart. At each, the defect began on its own site, wherever the switching had carried that, and its diffusion wasn't searched. Deep in a domain the defect lies 7.2 Å or more from either wall. Each time DFT relaxed it, the learned potential PET-MAD then relaxed 11 shaken copies, and DFT tried the lowest other forms that it found, and those from the wall's other places, if any. A wall's stated distance leaves out any slide or lean of under a fifth of a step. At its lowest place, the host's moves and any empty site count from a clean cell whose wall lies only about there, which can shift them by 0.1 Å or more. A climbing elastic band joins each place to the next. It began on the clean wall's path, and on another too where PET-MAD found a lower one from other orders of the moving rows. The wall was held flat, so that all the rows of atoms in one plane reverse together, and PET-MAD proposed the band's steps. A wall that moves row by row meets lower barriers. The values in r²SCAN, PBEsol, LDA and HSE06 are single points on the main method's structures, stretched to each one's own lattice, which tend to agree better than separate relaxations would. Our DFT code's energies are on a shifted 2×2×1 k-mesh, at a cutoff of 540 eV (510 in HSE06). Its search for lower electronic states was on for each of those points. They began as closed shells, and all of the main method's were also tested with spin.", "numerical_checks": "For 55 cases in AlN, GaN and ZnO, a cell of 1.5 or 2 times the area, with longer columns, changed 54 bindings by 0.012 eV on average (7% of their mean size, and 0.15 eV at most, though some under 0.04 eV rose by half or more), and one by 0.22 eV, or 46% (GaN's N vacancy with a charge of +3, which took another form in the wider cell). But the barrier through the defect, less the clean wall's, fell in 46 of the 47 that have one, on average by about 100% of its mean size, and in nine enough to change its sign. For three defects in PbTiO₃, at 2.25 times the area, those two changes were 27% and 87%. For six at HfO₂'s Pbca wall, at twice the area, they were 7% and 104%, and for a charged vacancy the second changed sign. At another of HfO₂'s (010) walls three bindings fell by 8 to 38%, most for a charged vacancy that had held the wall partway through a step. So barriers, and such bindings, hold only for the cell that is named. Other walls of fluorites, and the niobates, hadn't been compared so. In 16 cases VASP's bindings on the same structures differed by 4% on average. Three times as many shaken copies changed none of 15 defects in AlN, HfO₂ and PbTiO₃ by over 1 meV, but shakes can miss a lower form altogether. Only fluorites can have had such starts, and the method says if they did. ", "series": ["The 180° wall on (10-10), the zigzag inversion boundary IDB*, in AlN, on its own relaxed lattice, with a defect at (0.667, 0.333, 0) of the non-polar parent's cell, in a supercell of 216 sites, changing the defect", "The 180° wall on (10-10), the zigzag inversion boundary IDB*, in AlN, with a vacancy of N, with a charge of +1, at (0.667, 0.333, 0) of the non-polar parent's cell, changing the biaxial strain", "The 180° wall on (10-10), the zigzag inversion boundary IDB*, in AlN, with a vacancy of N, with a charge of +1, at (0.667, 0.333, 0) of the non-polar parent's cell, changing the cell's width"], "lab_check": "No measured barrier or binding energy was found, nor any directly measured wall energy, so those are unchecked. The main method met five of six marks on walls' structure and gap, which were set beforehand. At GaN's (10-10) wall one domain's Ga layers lie 7.5 pm along c from the other's N layers, against a measured 8 ± 1 (7% less), and the wall expands by 4.7 pm, against 0 ± 4, which is the miss (1.7% of the planes' spacing; Labat et al., doi:10.1021/acsnano.5b03857). That plane is lower than (11-20), as is seen. The gap there is unchanged within 0.4%, where luminescence suggests a fall of 0.55% (arXiv:1607.04036). That met its mark only barely, so small changes of a gap shouldn't be trusted. In GaN with 31% Sc, the steps between facing columns are 2% larger for the metals, and 15% smaller for N, than those imaged in a film that its authors modelled at that share (arXiv:2312.08645).", "frame": "The wall lies in the xy plane, with the domain A above it and B below, and a step moves it upwards, so that B grows. From the non-polar parent, A's cations are shifted against its anions towards +x, and B's towards −x, and at a 90° wall both towards +z as well. A row is a line of atoms along x.", "meanings": "The binding energy is how far the lowest of the wall's places lies below the defect deep in the domain that it prefers. It's about zero or negative for a defect that repels the wall. The highest climb is the largest rise from any place to a later one as the wall passes, where steps beyond those calculated are taken to have the clean barrier.", "binding_energy_eV": {"r²SCAN+rVV10": 0.226, "r²SCAN": 0.22, "PBEsol": 0.201, "LDA": 0.21, "HSE06": 0.212}, "energy_deep_in_B_less_that_deep_in_A_eV": {"r²SCAN+rVV10": 0.0, "r²SCAN": 0.0, "PBEsol": 0.0, "LDA": 0.0, "HSE06": 0.0}, "clean_wall's_barrier_eV": {"r²SCAN+rVV10": 3.109, "r²SCAN": 3.11, "PBEsol": 2.868, "LDA": 2.976, "HSE06": 3.071}, "barrier_of_the_step_through_the_defect_upwards_and_downwards_eV": {"r²SCAN+rVV10": [2.672, 2.928], "r²SCAN": [2.679, 2.935], "PBEsol": [2.46, 2.683], "LDA": [2.555, 2.786], "HSE06": [2.657, 2.909]}, "highest_climb_to_pass_the_defect_upwards_and_downwards_eV": {"r²SCAN+rVV10": [3.345, 3.359], "r²SCAN": [3.343, 3.355], "PBEsol": [3.076, 3.092], "LDA": [3.193, 3.209], "HSE06": [3.296, 3.305]}, "agreement": "The methods agree on the sign of the defect's binding energy to the wall, and span 11% of the largest value. The methods agree on the sign of the barrier of the step through the defect, as the mean of its two directions, less the clean wall's, and span 7% of the largest value. The methods agree on the sign of the highest climb to pass the defect, in the harder direction, less the clean wall's barrier, and span 10% of the largest value.", "as_the_wall_passes": {"states": ["defect deep in A", "wall 4.5 Å below the defect", "top of band 1", "wall 1.8 Å below the defect", "top of band 2", "wall 0.9 Å above the defect", "top of band 3", "wall 3.6 Å above the defect", "defect deep in B"], "energies_eV": {"r²SCAN+rVV10": [0.0, 0.011, 3.133, 0.03, 2.702, -0.226, 3.119, -0.025, 0.0], "r²SCAN": [0.0, 0.011, 3.135, 0.035, 2.715, -0.22, 3.122, -0.026, 0.0], "PBEsol": [0.0, 0.01, 2.891, 0.022, 2.482, -0.201, 2.875, -0.021, 0.0], "LDA": [0.0, 0.01, 2.999, 0.021, 2.576, -0.21, 2.983, -0.022, 0.0], "HSE06": [0.0, 0.01, 3.094, 0.04, 2.697, -0.212, 3.084, -0.026, 0.0]}}, "in_r²SCAN+rVV10": {"clean_wall_energy_mJ_per_m2": 257, "single_domain": {"lattice_Å": {"a": 3.104, "c": 4.973}, "change_of_polarisation_as_the_wall_passes_by_Berry_phases_µC_per_cm2": 269.7}, "deep_in_A": {"a vacancy of N": {"distances_of_the_nearest_counter_ions_from_the_empty_site_Å": [1.93, 1.93, 1.94, 1.97, 3.09]}, "furthest_move_of_a_host_atom": "Al, by 0.08 Å"}, "deep_in_B": {"a vacancy of N": {"distances_of_the_nearest_counter_ions_from_the_empty_site_Å": [1.93, 1.94, 1.95, 1.97, 3.09]}, "furthest_move_of_a_host_atom": "Al, by 0.07 Å"}, "at_the_lowest_of_the_wall's_places": {"a vacancy of N": {"distances_of_the_nearest_counter_ions_from_the_empty_site_Å": [1.88, 1.88, 1.89, 2.11, 3.08]}, "furthest_move_of_a_host_atom": "Al, by 0.19 Å"}}, "from_the_last_filled_level_to_the_first_empty_one_on_the_k-mesh_deep_in_A_deep_in_B_and_at_the_lowest_place_eV": {"about": "The charged sheet bends the bands across this cell, which can narrow these by 1 eV or more, and in a squat cell its images can widen them. So they're neither the crystal's gap nor a lone defect's level.", "r²SCAN+rVV10": [4.14, 4.14, 4.07], "HSE06": [4.68, 4.68, 4.6], "with_the_walls_and_no_defect": {"r²SCAN+rVV10": 5.5, "HSE06": 6.26}}, "structure_in_r²SCAN+rVV10": {"about": "The atoms within 3.9 Å of the defect at the lowest of the wall's places, in Å from it.", "atoms": ["Al -0.582 -1.565 -0.872", "Al -0.582 1.566 -0.872", "Al 0.096 0.001 1.887", "Al 2.108 0.000 0.011", "N 1.989 0.001 1.845", "N -2.460 -1.538 -0.863", "N -2.460 1.539 -0.863", "N 0.015 -1.540 -2.646", "N 0.015 1.540 -2.645", "N 2.500 -1.558 -0.875", "N 2.500 1.559 -0.875", "Al -3.078 0.000 -0.001", "N 0.004 -3.093 0.004", "N 0.004 3.093 0.004", "N -0.489 -1.545 2.728", "N -0.489 1.546 2.728", "N -2.960 0.001 1.867", "Al -0.578 0.000 -3.568", "Al 0.098 -3.108 1.887", "Al 0.098 3.109 1.887", "Al 1.911 -1.550 -2.682", "Al 1.911 1.550 -2.682", "Al 1.925 -3.112 0.001", "Al 1.925 3.112 0.001"]}, "run_times": ["r²SCAN+rVV10 relaxation of the unit cell in our DFT code, with starts or steps proposed by the learned potential PET-MAD, and its Berry phases (4 atoms): 26 s on 8 vCPUs (AMD EPYC).", "r²SCAN+rVV10 relaxations and elastic bands of a clean wall in our DFT code, with starts or steps proposed by the learned potential PET-MAD (36 atoms): 259 s on 8 vCPUs (AMD EPYC).", "r²SCAN+rVV10 single points in our DFT code, with a search for lower electronic states, 2 runs (36 to 216 atoms): 39 to 346 s each on 8 vCPUs (AMD EPYC).", "r²SCAN+rVV10 relaxations and elastic bands of the clean wall in the defect's cell, in our DFT code, with starts or steps proposed by the learned potential PET-MAD (216 atoms): 1,138 s on 16 vCPUs (AMD EPYC).", "r²SCAN+rVV10 relaxations of the defect with the wall at one place, in our DFT code, with starts or steps proposed by the learned potential PET-MAD, 6 runs (215 atoms): 110 to 180 s each on 8 vCPUs (AMD EPYC).", "r²SCAN+rVV10 relaxations in our DFT code, where the defect's forms at the wall's places differed, from each other's: 6 s on 8 vCPUs (AMD EPYC).", "r²SCAN+rVV10 elastic bands of one step of the wall, in our DFT code, with starts or steps proposed by the learned potential PET-MAD, 3 runs (215 atoms): 821 to 1,212 s each on 8 vCPUs (AMD EPYC).", "r²SCAN relaxation of the unit cell in our DFT code, with starts or steps proposed by the learned potential PET-MAD, and its Berry phases (4 atoms): 22 s on 8 vCPUs (AMD EPYC).", "r²SCAN single points in our DFT code, with a search for lower electronic states, 2 runs (215 to 216 atoms): 166 to 402 s each on 8 vCPUs (AMD EPYC).", "PBEsol relaxation of the unit cell in our DFT code, with starts or steps proposed by the learned potential PET-MAD, and its Berry phases (4 atoms): 20 s on 8 vCPUs (AMD EPYC).", "PBEsol single points in our DFT code, with a search for lower electronic states, 2 runs (215 to 216 atoms): 149 to 215 s each on 8 vCPUs (AMD EPYC).", "LDA relaxation of the unit cell in our DFT code, with starts or steps proposed by the learned potential PET-MAD, and its Berry phases (4 atoms): 17 s on 8 vCPUs (AMD EPYC).", "LDA single points in our DFT code, with a search for lower electronic states, 2 runs (215 to 216 atoms): 111 to 209 s each on 8 vCPUs (AMD EPYC).", "HSE06 relaxation of the unit cell in our DFT code, with starts or steps proposed by the learned potential PET-MAD (4 atoms): 19 s on 8 vCPUs (AMD EPYC).", "HSE06 single points in our DFT code, with a search for lower electronic states, 2 runs (215 to 216 atoms): 57 to 97 s each on one H200.", "r²SCAN+rVV10 single points in our DFT code, with a search for lower electronic states (215 atoms): 861 s on 16 vCPUs (AMD EPYC)."]}